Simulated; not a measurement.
{"fragment": "SiHBr2", "formula": "SiHBr2", "face": "Mo(111)", "about": "Part of a network of reactions for the thermal atomic layer deposition of Mo on itself. The slab was cut from the crystal at rev-vdW-DF2's lattice (a = 3.149 Å), and is 9.7 Å thick, with its lowest 50% of atoms held. In rev-vdW-DF2 its surface energy is 8% above that of the lowest face that was tried, (110). In rev-vdW-DF2's tests of this slab with Cl, CO and an adatom, a finer k-mesh than the energies' moved an energy of adsorption by up to 0.03 eV (1.5%), a wider cell (where the site was the same) by 0.010 eV (0.6%), and more held layers by 0.06 eV (3.7%), where the percentages are of those energies' mean size.", "method": "Plane-wave PAW DFT. rev-vdW-DF2 made the structures and vibrations, from starts that learned potentials proposed, and r²SCAN+rVV10, optB88-vdW and RPBE are single points on those structures. optB88-vdW is close kin to rev-vdW-DF2, so their agreement shows little, and RPBE has no dispersion, so it binds large fragments too weakly. A star marks what is adsorbed. Each fragment is alone in its cell on a clean face, where a film that grows is crowded and rough. Energies are electronic, with no zero-point energy unless they say so. The slab is Mo84, with its lowest 42 atoms held, in a cell of 1.20 nm² by 27.5 Å, with a dipole correction. Its k-mesh is 2×2 shifted for structures and 3×3 shifted for energies, which are extrapolated from a Gaussian smearing of 0.2 eV. Each energy had a search for lower electronic states. rev-vdW-DF2's also tested for a magnet, and the other methods have spin only where it found one. Free molecules and solids were relaxed in rev-vdW-DF2 too, in cells and meshes of their own, and each method has one cutoff for them and the slab. Atoms count as bonded within 1.22 times the sum of their covalent radii plus 0.1 Å, and hollows of different stacking aren't told apart. Wavenumbers are with the slab held still, so by the reduced mass the stretch of a bond to one of its atoms is too low, by up to about half where that atom is much the lighter.", "search": "The learned potential PET-MAD relaxed 112 starts, which were made by docking it at random sites. It then tried 64 changes to the lowest. Another learned potential relaxed 144 more starts. DFT relaxed 2 of the proposed structures.", "known_errors": ["Against 9 binding energies of H, O and small molecules on Ru, Rh and Ir, derived from measurements, the mean absolute error was 0.33 eV (29% of the mean size) in rev-vdW-DF2, 0.49 (43%) in r²SCAN+rVV10, 0.33 (29%) in optB88-vdW and 0.29 (25%) in RPBE. In rev-vdW-DF2, all of them were too strong. RPBE's error is mostly that of NH₃ and two alkanes, which it binds too weakly or not at all. In rev-vdW-DF2, 7 differences between them of over 0.2 eV (0.61 on average) were 25% off, and 100% had the right sign. So rev-vdW-DF2 missed our pass mark (0.2 eV and 25%, with differences under 50% off and 85% right in sign). Trends between faces are barely tested. No measured case had a halogen, a precursor or a large ligand, or was on Mo or a compound.", "A random 75 early fragments were searched again, about three times as hard and from another seed. In rev-vdW-DF2 that found a state over 0.1 eV lower (3% of a mean formation energy) in 6 of them, by at most 0.8 eV. The larger ones among them had had about 50 to 65 starts on PET-MAD, where later ones have 112."], "first_starts_that_became_something_else_on_PET-MAD": {"SiH* + 2 Br*": 51, "2 Br* + H* + Si*": 34, "SiHBr* + Br*": 8, "SiBr* + Br* + H*": 3, "others": 3}, "formation_energy_eV": {"reaction": "2 HBr(g) + SiH4(g) → SiHBr2* + 2.5 H2(g)", "rev-vdW-DF2": -4.12, "r²SCAN+rVV10": -4.45, "optB88-vdW": -4.14, "RPBE": -3.1, "range": "1.35 eV, 34% of their mean size (0.33 eV without RPBE)", "signs": "agree"}, "in_rev-vdW-DF2": {"bonded": "Br to 1 Mo (×2); Si to 4 Mo; H to 1 Mo", "bonds_to_the_slab_Å": {"Br1–Mo(s)": [2.79], "Si2–Mo(s)": [2.35, 2.69, 3.14, 3.15], "H3–Mo(s)": [2.06], "Br4–Mo(s)": [2.78]}, "own_bonds_Å": {"Br1–Si2": 2.39, "Si2–H3": 1.6, "Si2–Br4": 2.39}, "bader_charge_e": -0.62, "bader_charges_e": {"Br1": -0.59, "Si2": 1.18, "H3": -0.61, "Br4": -0.59}, "work_function_eV": {"clean": 4.27, "with_it": 4.33}, "d_band_centre_of_the_bonded_atoms_when_clean_eV": -0.12, "largest_move_of_a_slab_atom_Å": 0.2, "wavenumbers_cm-1": "28 46 53 84 92 124 250 268 377 540 908 1567", "structure_Å": "Br1 0.00 0.00 2.74; Si2 -1.22 -1.65 1.50; H3 -2.70 -1.37 2.02; Br4 -0.69 -3.63 2.74; Mo(s) 0.87 0.25 0.10; Mo(s) -0.77 -1.73 -0.80; Mo(s) 0.03 -4.17 0.10; Mo(s) -3.48 -1.20 0.13"}, "doubts": ["Some of these results are doubtful; see the notes after them."], "notes_on_the_results": {"doubts": ["In DFT 1 of its 2 starts didn't stay whole, and the lowest of those became SiH* + 2 Br*, so this minimum may be a high and short-lived one, whose energy is no guide to how strongly the face binds it."]}, "run_times": ["a search for a fragment's poses with the learned potential PET-MAD (88 atoms): 654 s on 16 vCPUs (AMD EPYC).", "relaxations with a learned potential, and not DFT (88 atoms): 31 s on one shared H100.", "rev-vdW-DF2 relaxation of a slab, 3 runs (84 to 88 atoms): 71 to 501 s each on 16 vCPUs (AMD EPYC, Intel Xeon).", "rev-vdW-DF2 single point on a slab, with a search for lower electronic states, 3 runs (84 to 88 atoms): 73 to 734 s each on 16 vCPUs (AMD EPYC, Intel Xeon).", "r²SCAN+rVV10 single point on a slab, with a search for lower electronic states, 2 runs (84 to 88 atoms): 220 to 241 s each on 16 vCPUs (AMD EPYC).", "optB88-vdW single point on a slab, with a search for lower electronic states, 2 runs (84 to 88 atoms): 70 to 245 s each on 16 vCPUs (AMD EPYC, Intel Xeon).", "RPBE single point on a slab, with a search for lower electronic states, 2 runs (84 to 88 atoms): 80 to 121 s each on 16 vCPUs (AMD EPYC).", "rev-vdW-DF2 force constants of an adsorbate by finite differences in the DFT code (88 atoms): 543 s on 16 vCPUs (AMD EPYC)."]}